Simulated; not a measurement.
{"formula": "CsMnBi", "space_group": "P4/nmm", "property": "Bader charges", "method": {"name": "r²SCAN+rVV10, with Bader's analysis of the density", "program": "our DFT code", "known_error": "In our tests on over 100 crystals, our DFT code's and VASP's mean charges of an element differed by 0.01 e in the median, and by about 0.3 e at most, in perchlorates, where our DFT code's match a calculation with all the electrons."}, "notes": ["A Bader charge is not an oxidation state: in a salt it's usually smaller, and in an alloy it also counts how the atoms share the space.", "Our own script averages the atoms' charges, and gives any maximum of the density on a bond between two like atoms of a non-metal or metalloid to those atoms.", "The values leave out spin–orbit coupling.", "The remaining notes are on the crystal's structure and ground state.", "The ground state's two gaps alone don't show whether spin–orbit coupling has inverted the bands.", "Without spin–orbit coupling, the gap in r²SCAN+rVV10 of a compound of Pb, Bi or Po can be far wider than the real one, as it is in PbTe and Bi₂Te₃.", "With spin–orbit coupling a gap in r²SCAN+rVV10 is usually too narrow, unless the bands are inverted, so it needn't be nearer the real one than the gap without.", "r²SCAN+rVV10 can choose the wrong magnetic order, or give one to a crystal that really has none."], "values": {"mean_charges_e": {"Cs": 0.66, "Mn": 0.65, "Bi": -1.31}, "mean_basin_volumes_Å3": {"Cs": 40.7, "Mn": 18.4, "Bi": 46.3}}, "structure": {"origin_choice": 2, "cell": {"a": 4.841, "c": 9}, "sites": [["Cs", "2c", 0.25, 0.25, 0.3549], ["Mn", "2a", 0.75, 0.25, 0], ["Bi", "2c", 0.25, 0.25, 0.825]], "relaxed_in": "r²SCAN+rVV10", "starting_structure": "a calculated one from the Materials Project"}, "ground_state": {"method": "r²SCAN+rVV10", "program": "our DFT code", "energy_above_hull_meV_per_atom": 0, "magnetic_order": "antiferromagnetic"}, "run_times": {"this_property": ["Our DFT code, r²SCAN+rVV10 single point with Bader charges (12 atoms, 128 k-points, spin-polarised): 18 s on 16 vCPUs (AMD EPYC)."]}}